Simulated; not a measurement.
{"formula": "VBi", "space_group": "Pmma", "property": "Bader charges", "method": {"name": "r²SCAN+rVV10, with Bader's analysis of the density", "program": "our DFT code", "known_error": "In our tests on over 100 crystals, our DFT code's and VASP's mean charges of an element differed by 0.01 e in the median, and by about 0.3 e at most, in perchlorates, where our DFT code's match a calculation with all the electrons."}, "notes": ["Sites are numbered by element in the order of the structure's list, and are given only where an element's atoms differ by 0.05 e or more.", "A Bader charge is not an oxidation state: in a salt it's usually smaller, and in an alloy it also counts how the atoms share the space.", "Our own script averages the atoms' charges, and gives any maximum of the density on a bond between two like atoms of a non-metal or metalloid to those atoms.", "Electrons between the atoms, as in an electride, count as an atom's unless the density has a maximum there.", "The values leave out spin–orbit coupling.", "The remaining notes are on the crystal's structure and ground state.", "r²SCAN+rVV10 can give a metal moments that are too large, or that the real one lacks, and can choose the wrong order."], "caution": "The crystal's structure or ground state is in some doubt; see the notes after the results.", "values": {"mean_charges_e": {"V": 0.4, "Bi": -0.4}, "charges_of_unlike_sites_e": {"Bi1": -0.45, "Bi2": -0.35}, "mean_basin_volumes_Å3": {"V": 13.4, "Bi": 32.4}}, "structure": {"cell": {"a": 5.473, "b": 4.239, "c": 7.902}, "sites": [["V", "2a", 0, 0, 0], ["V", "2f", 0.25, 0.5, 0.0947], ["Bi", "2e", 0.25, 0, 0.3311], ["Bi", "2f", 0.25, 0.5, 0.7514]], "relaxed_in": "r²SCAN+rVV10", "starting_structure": "a calculated one from the Open Quantum Materials Database"}, "ground_state": {"method": "r²SCAN+rVV10", "program": "our DFT code", "energy_above_hull_meV_per_atom": 84, "magnetic_order": "ferrimagnetic", "kind_of_order_is_decided_in_this_method": false}, "notes_on_the_results": {"notes": ["The remaining notes are on the crystal's structure and ground state.", "Another structure of this formula, one built by analogy with a form of VP, in space group Cmcm, lies 24 meV per atom below the crystal."]}, "run_times": {"this_property": ["Our DFT code, r²SCAN+rVV10 single point with Bader charges (8 atoms, 504 k-points, spin-polarised): 38 s on 16 vCPUs (AMD EPYC)."]}}